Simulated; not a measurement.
{"material": "amorphous SiO₂/largely crystalline HfO₂ with an oxide layer of 75% P and 25% Nd", "family": "dipole layers between amorphous silica and largely crystalline hafnia", "design": {"dopant": "P", "codopant": "Nd", "share": 25}, "added_cations_1e14_per_cm2": {"Nd": 1.81, "P": 5.44}, "method": "Learned potentials made this structure. NEP89 quenched the two films, and PET-MAD relaxed them, and then, with every mass set to 25 u, melted the middle of the stack at 5000 K, held it at 3200 K for 4.5 ps, cooled it to 1400 K in 9 ps and then to 100 K, and relaxed it. r²SCAN in our DFT code at 500 eV (PAW, Γ point, dipole correction) then relaxed it for up to 12 steps, towards 0.12 eV/Å. Atoms tagged 0 stayed where the potentials put them, and those tagged 2 moved as one body. The undoped stacks' and crystalline oxides' values were calculated beforehand in our DFT code, with the same PAW files. A threshold shift is the vacuum step of a blank, which is the same stack with a layer of HfO₂, less this stack's. The learned potential is poor for open 4f shells, so it melted La in place of Nd, and only the DFT relaxation tells the two apart. There Nd is trivalent, with its 4f electrons held in the core, so their levels are left out of the gap. In trials with P alone, no chain of bonds joined the silica to the hafnia in 3 of 16 cells. The shift of such a cell is that of two separate faces with the oxide between them, and not of a bonded gate stack.", "check_against_measurements": "This method missed its check: for six elements, differences between mean shifts were 0.32 V off, where 0.25 was allowed and predicting no change gives 0.44. That supports a large change's direction, and not its size. The other quantities are unchecked. No measured shift was compared for Nd. No measured shift was compared for P.", "limits": "There is no silicon channel, gate metal or fixed charge, and the layer was put at the interface by hand. The potentials have no explicit long-range electrostatics. PET-MAD's energies favour large dipoles more than r²SCAN's do, so it probably exaggerates differences between layers. The slab's free faces can set its gap. The melt's height is fixed by an assumed volume for each oxide, which the added thickness mostly repeats.", "note": "This is one small glass. Its step scatters from glass to glass by 0.6 to 1.2 V, depending on the layer, so only the mean of many is a prediction. A state's shares are as our DFT code divides it among the atoms, and another division would give other shares.", "caution": "Some of these results are doubtful; see the notes after them.", "zero_of_the_shifts": "The blank only adds HfO₂ to HfO₂, which should shift nothing, yet its vacuum step lies 0.26 ± 0.05 V from that of the stack with no layer, for an unknown cause. So the zero of these shifts is unsure by about that much, and those from the blank were mostly more negative than the measured ones.", "threshold_shift_of_all_cells_V": {"mean": -0.706, "standard_error": 0.099, "cells": 126, "mean_from_the_stack_with_no_layer": -0.432}, "r2SCAN": {"vacuum_step_hafnia_less_silica_eV": -0.524, "slab_gap_eV": 4.193, "highest_filled_state_shares": {"O": 0.96, "Si": 0.0, "Hf": 0.04, "P": 0.0, "Nd": 0.0}, "lowest_empty_state_shares": {"O": 0.63, "Si": 0.36, "Hf": 0.0, "P": 0.0, "Nd": 0.01}, "threshold_shift_V": -1.065, "largest_force_left_eV_per_angstrom": 0.168, "dopants": {"Nd": {"effective_coordination_number": 5.01, "oxygen_bond_angstrom": 2.323, "share_of_its_oxygens_on_Si": 0.0, "share_of_its_oxygens_on_Hf": 0.6}, "P": {"effective_coordination_number": 3.94, "oxygen_bond_angstrom": 1.535, "share_of_its_oxygens_on_Si": 0.09, "share_of_its_oxygens_on_Hf": 0.65}}, "Si_O_Si_bridges": 47, "oxygens_on_one_Si": 2, "O_O_bonds": 0}, "structure_from_the_learned_potentials": {"cell_angstrom": [10.5, 10.5, 30.0], "elements": "O Si O O Si O O O O O O O Si Si O O Si Si O O Si O O O O O O Si Si O Si Si O Si Si Si O Si O O O Si Si O O O O O Si Si O O Si Si O O O O O O Si O O O O Si O O O O Si O O O O Hf O O Hf O O O O O O O Hf O O O O O O Hf O O O O Hf O O O Hf Hf O O Hf Hf O O O O O O O O Hf O Hf O Hf Hf O Hf O Hf O Hf O Hf Hf O Hf O O Hf O Hf Hf O O Hf O Hf O P O O O O Nd P O P P P O O O O O P O Nd O O O O O O", "tags": "11101010001001110000010010011111101100010101111100010010000101001011001012222211221111222121212211221211112221111112122212222121211121212221121111111111111111111111111111", "positions_angstrom": [[10.357, 4.167, 9.769], [1.995, 8.072, 11.848], [10.201, 2.019, 11.133], [10.174, 3.996, 5.205], [6.175, 1.475, 12.868], [6.128, 1.006, 5.683], [4.852, 1.99, 9.456], [4.032, 7.667, 8.306], [0.287, 7.834, 7.521], [8.171, 8.088, 7.87], [5.399, 0.297, 12.062], [9.475, 1.37, 5.596], [5.433, 10.312, 6.577], [3.812, 3.29, 9.354], [9.779, 8.444, 9.844], [9.0, 10.146, 11.6], [9.619, 8.668, 8.271], [2.504, 10.096, 6.839], [2.319, 4.42, 5.584], [2.261, 8.677, 6.037], [0.765, 8.012, 5.976], [6.854, 6.963, 9.924], [1.303, 0.606, 6.466], [10.314, 9.224, 5.366], [8.346, 7.548, 11.938], [5.412, 8.695, 6.26], [7.575, 3.194, 5.507], [2.165, 5.074, 12.926], [4.714, 9.349, 11.764], [4.437, 4.332, 10.478], [6.804, 7.027, 11.539], [8.771, 1.195, 11.252], [10.411, 5.882, 19.116], [4.936, 7.294, 7.002], [5.025, 4.393, 12.004], [0.818, 3.233, 10.686], [6.409, 2.52, 7.809], [6.594, 1.3, 8.87], [6.242, 6.45, 7.449], [2.237, 2.881, 9.917], [8.523, 5.543, 8.429], [9.502, 8.616, 11.427], [10.264, 0.127, 6.25], [7.818, 1.282, 9.883], [1.227, 4.001, 12.094], [3.24, 8.992, 12.426], [6.2, 5.571, 12.064], [5.781, 8.164, 12.092], [9.132, 2.937, 5.914], [0.816, 5.0, 5.837], [6.099, 10.469, 8.06], [2.229, 7.991, 10.245], [6.217, 2.586, 6.184], [9.75, 4.507, 8.303], [2.082, 6.564, 12.383], [9.269, 3.171, 7.518], [0.504, 5.069, 7.435], [4.152, 6.164, 6.126], [0.719, 6.55, 5.273], [4.461, 9.393, 10.174], [3.755, 4.588, 6.356], [3.724, 4.676, 12.96], [2.544, 9.824, 8.431], [3.454, 4.271, 7.92], [0.455, 8.515, 12.152], [7.463, 6.754, 8.442], [5.57, 2.942, 12.54], [7.788, 1.705, 12.471], [3.888, 0.28, 6.436], [4.923, 3.544, 5.858], [3.31, 8.703, 9.286], [9.679, 10.195, 7.713], [9.665, 0.734, 21.159], [2.856, 2.472, 22.775], [0.131, 2.463, 22.97], [4.261, 7.713, 23.265], [2.889, 0.715, 24.726], [8.14, 0.715, 24.726], [0.232, 2.481, 20.811], [7.282, 6.559, 16.289], [0.124, 5.96, 22.974], [8.134, 4.214, 24.741], [9.175, 7.752, 21.092], [2.415, 2.476, 18.209], [3.645, 9.386, 19.213], [5.239, 2.322, 19.209], [9.507, 4.21, 23.265], [2.884, 4.212, 24.736], [0.45, 0.708, 24.785], [2.852, 0.598, 16.691], [2.848, 5.958, 22.778], [4.563, 3.816, 21.166], [8.098, 5.958, 22.78], [8.719, 5.854, 20.493], [8.107, 2.474, 22.78], [0.131, 9.458, 22.966], [9.68, 4.147, 21.206], [3.855, 4.546, 18.54], [1.598, 2.463, 24.357], [8.137, 7.711, 24.73], [0.638, 8.994, 19.816], [5.696, 7.718, 24.795], [5.466, 9.679, 20.587], [8.987, 9.597, 20.1], [8.801, 2.558, 17.071], [7.446, 6.631, 19.192], [4.26, 4.214, 23.265], [6.849, 2.466, 24.362], [5.377, 9.463, 22.973], [4.65, 7.906, 21.173], [7.073, 4.597, 20.791], [1.75, 1.11, 20.456], [4.059, 0.628, 21.125], [1.842, 3.76, 20.461], [5.269, 7.429, 18.05], [0.446, 7.711, 24.79], [6.554, 2.627, 20.867], [5.7, 0.714, 24.788], [9.512, 7.709, 23.262], [5.693, 4.214, 24.794], [3.503, 7.92, 17.509], [4.266, 0.716, 23.261], [2.885, 7.711, 24.732], [6.844, 5.963, 24.365], [5.382, 2.467, 22.972], [5.194, 3.32, 17.327], [5.374, 5.966, 22.979], [2.298, 9.747, 20.634], [2.855, 9.462, 22.777], [1.809, 4.788, 18.74], [0.354, 7.648, 18.19], [6.658, 0.654, 21.194], [1.597, 9.458, 24.357], [7.996, 2.455, 19.47], [8.107, 9.461, 22.778], [3.425, 2.451, 20.192], [0.443, 4.21, 24.791], [9.517, 0.71, 23.26], [6.847, 9.463, 24.359], [10.371, 2.729, 18.879], [2.289, 6.792, 18.702], [1.593, 5.958, 24.361], [7.013, 9.282, 19.407], [7.163, 8.035, 17.68], [1.35, 10.094, 14.82], [1.559, 5.813, 15.857], [1.447, 5.139, 14.43], [5.666, 4.597, 15.667], [2.938, 6.416, 16.072], [1.616, 9.041, 17.185], [9.57, 2.625, 15.012], [7.055, 5.034, 16.191], [3.558, 9.019, 15.777], [2.427, 2.111, 16.703], [6.812, 0.592, 15.737], [9.044, 2.026, 18.443], [1.307, 4.624, 16.805], [9.098, 8.476, 18.188], [6.221, 1.642, 16.689], [8.25, 0.777, 15.283], [0.456, 6.82, 16.187], [2.242, 9.81, 15.939], [1.125, 2.205, 15.973], [5.3, 5.888, 20.049], [6.908, 4.44, 17.646], [9.212, 0.511, 18.534], [3.595, 2.87, 16.082], [5.992, 0.89, 14.388], [8.181, 4.455, 15.337], [6.633, 9.683, 16.328]]}, "structure_after_r2SCAN": {"cell_angstrom": [10.5, 10.5, 30.0], "elements": "O Si O O Si O O O O O O O Si Si O O Si Si O O Si O O O O O O Si Si O Si Si O Si Si Si O Si O O O Si Si O O O O O Si Si O O Si Si O O O O O O Si O O O O Si O O O O Si O O O O Hf O O Hf O O O O O O O Hf O O O O O O Hf O O O O Hf O O O Hf Hf O O Hf Hf O O O O O O O O Hf O Hf O Hf Hf O Hf O Hf O Hf O Hf Hf O Hf O O Hf O Hf Hf O O Hf O Hf O P O O O O Nd P O P P P O O O O O P O Nd O O O O O O", "tags": "11101010001001110000010010011111101100010101111100010010000101001011001012222211221111222121212211221211112221111112122212222121211121212221121111111111111111111111111111", "positions_angstrom": [[10.386, 4.168, 9.762], [2.012, 8.062, 11.782], [10.282, 1.989, 11.062], [10.174, 3.996, 5.205], [6.264, 1.504, 12.758], [6.128, 1.006, 5.683], [4.903, 1.976, 9.476], [4.032, 7.667, 8.306], [0.287, 7.834, 7.521], [8.171, 8.088, 7.87], [5.386, 0.316, 12.064], [9.475, 1.37, 5.596], [5.433, 10.312, 6.577], [3.867, 3.299, 9.347], [9.798, 8.438, 9.84], [9.07, 10.155, 11.571], [9.619, 8.668, 8.271], [2.504, 10.096, 6.839], [2.319, 4.42, 5.584], [2.261, 8.677, 6.037], [0.765, 8.012, 5.976], [6.871, 6.999, 9.917], [1.303, 0.606, 6.466], [10.314, 9.224, 5.366], [8.382, 7.558, 11.933], [5.412, 8.695, 6.26], [7.575, 3.194, 5.507], [2.26, 5.096, 12.798], [4.736, 9.352, 11.771], [4.538, 4.357, 10.412], [6.846, 7.052, 11.534], [8.837, 1.178, 11.136], [11.249, 6.175, 18.861], [4.936, 7.294, 7.002], [5.118, 4.408, 11.947], [0.867, 3.228, 10.656], [6.409, 2.52, 7.809], [6.594, 1.3, 8.87], [6.242, 6.45, 7.449], [2.3, 2.905, 9.915], [8.523, 5.543, 8.429], [9.541, 8.61, 11.427], [10.264, 0.127, 6.25], [7.915, 1.214, 9.744], [1.262, 3.952, 12.111], [3.26, 8.94, 12.399], [6.278, 5.582, 12.021], [5.822, 8.184, 12.084], [9.132, 2.937, 5.914], [0.816, 5.0, 5.837], [6.099, 10.469, 8.06], [2.185, 8.078, 10.182], [6.217, 2.586, 6.184], [9.75, 4.507, 8.303], [2.128, 6.494, 12.077], [9.269, 3.171, 7.518], [0.504, 5.069, 7.435], [4.152, 6.164, 6.126], [0.719, 6.55, 5.273], [4.488, 9.386, 10.175], [3.755, 4.588, 6.356], [3.806, 4.699, 12.868], [2.544, 9.824, 8.431], [3.454, 4.271, 7.92], [0.483, 8.476, 12.168], [7.463, 6.754, 8.442], [5.612, 2.955, 12.478], [7.803, 1.772, 12.218], [3.888, 0.28, 6.436], [4.923, 3.544, 5.858], [3.333, 8.724, 9.279], [9.679, 10.195, 7.713], [10.484, 1.002, 20.756], [3.751, 2.751, 22.343], [1.025, 2.743, 22.538], [5.155, 7.993, 22.833], [3.783, 0.994, 24.294], [9.035, 0.995, 24.295], [0.985, 2.736, 20.335], [8.047, 6.702, 15.8], [1.019, 6.24, 22.542], [9.029, 4.494, 24.309], [9.911, 8.032, 20.661], [3.25, 2.915, 17.867], [4.42, 9.698, 18.821], [6.055, 2.663, 18.862], [10.402, 4.49, 22.834], [3.779, 4.492, 24.304], [1.344, 0.988, 24.353], [3.357, 0.928, 16.52], [3.742, 6.237, 22.346], [5.348, 4.173, 20.773], [8.992, 6.237, 22.348], [9.511, 6.106, 20.106], [9.002, 2.753, 22.348], [1.026, 9.738, 22.534], [10.51, 4.421, 20.781], [4.723, 4.937, 18.158], [2.493, 2.742, 23.926], [9.032, 7.991, 24.299], [1.424, 9.321, 19.517], [6.59, 7.997, 24.363], [6.17, 9.896, 20.101], [9.434, 9.95, 19.854], [9.512, 2.716, 16.684], [8.223, 6.735, 18.737], [5.155, 4.494, 22.833], [7.744, 2.746, 23.93], [6.271, 9.742, 22.542], [5.46, 8.134, 20.738], [7.864, 4.804, 20.44], [2.608, 1.409, 20.175], [5.027, 1.001, 20.73], [2.603, 4.04, 20.096], [5.977, 7.613, 17.555], [1.34, 7.991, 24.358], [7.412, 2.864, 20.445], [6.595, 0.994, 24.356], [10.407, 7.989, 22.83], [6.588, 4.494, 24.362], [4.234, 8.217, 17.052], [5.161, 0.996, 22.83], [3.78, 7.99, 24.301], [7.739, 6.243, 23.934], [6.276, 2.746, 22.541], [5.919, 3.581, 16.956], [6.268, 6.245, 22.547], [3.048, 10.03, 20.26], [3.749, 9.741, 22.345], [2.685, 5.195, 18.469], [1.048, 7.996, 17.994], [7.726, 0.764, 20.494], [2.492, 9.738, 23.926], [8.936, 2.852, 19.129], [9.001, 9.741, 22.346], [4.226, 2.773, 19.886], [1.338, 4.489, 24.36], [10.412, 0.99, 22.828], [7.742, 9.742, 23.928], [11.238, 2.59, 18.384], [3.091, 7.18, 18.356], [2.488, 6.238, 23.93], [7.621, 9.277, 18.994], [7.934, 8.154, 17.237], [1.878, 10.538, 14.602], [2.033, 6.133, 15.624], [1.659, 5.355, 14.298], [6.39, 4.776, 15.211], [3.399, 6.806, 15.583], [2.266, 9.3, 16.85], [10.265, 2.739, 14.656], [7.801, 5.181, 15.699], [4.153, 9.456, 15.397], [3.127, 2.475, 16.379], [7.4, 0.769, 15.447], [9.781, 2.173, 18.042], [2.031, 4.979, 16.628], [9.774, 8.718, 17.873], [6.903, 1.812, 16.448], [8.747, 1.038, 14.802], [0.935, 7.098, 16.017], [2.815, 10.181, 15.668], [1.845, 2.665, 15.634], [6.137, 6.155, 19.629], [7.686, 4.598, 17.157], [9.64, 0.667, 18.17], [4.344, 3.077, 15.685], [6.343, 0.928, 14.268], [8.896, 4.564, 14.832], [7.35, 9.852, 16.034]]}, "notes_on_the_results": {"known_limit": "Where our DFT code holds a lanthanide's 4f shell in the core, it uses pslibrary's PAW files with an added f projector. That projector was set by agreement with VASP, so a repeat in VASP isn't wholly independent. "}, "run_times": ["melt and quench of 2 cells with the learned potential PET-MAD, 64 runs (170 atoms): 2,519 to 5,143 s each on 4 vCPUs (AMD EPYC, Intel Xeon).", "r²SCAN relaxation in our DFT code, 127 runs (170 atoms): 147 to 1,183 s each on 16 vCPUs (AMD EPYC, Intel Xeon).", "HSE06 single point in our DFT code, 4 runs (170 atoms): 701 to 963 s each on 16 vCPUs (Intel Xeon).", "r²SCAN relaxation in our DFT code (170 atoms): 905 s on 16 vCPUs (Intel Xeon)."]}